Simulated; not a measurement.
{"formula": "Ba3Au4Al4", "space_group": "Cmcm", "property": "relaxed structure and formation energy", "method": {"name": "r²SCAN", "program": "our DFT code", "known_error": "On alloys and other crystals with few anions or none in our tests, it missed measured formation enthalpies by 0.05 eV per atom and volumes by 1.5% on average. Its competing phases and elements may have used any of our builds. Put on one zero, their energies agreed within 0.13 meV per atom in nine of ten, but about one magnetic run in fifty ended in another state."}, "notes": ["A learned potential took the relaxation's first steps, and DFT finished it. No distortion of lower symmetry was looked for, except any that an order of spins or orbitals brings, so the crystal may be unstable against one.", "The values with spin–orbit coupling rest on a further run, with no atom moved. All the others leave it out. In our tests on six compounds, our DFT code and VASP differed by 0.01 eV per atom on average in the coupling's effect on the formation energy.", "The hull is built from a list of measured and predicted phases of these elements, in the same method. Most of those were relaxed by a learned potential and then loosely by DFT, which in a few left the potential's cell as it was.", "In our tests the cohesive energies of 22 transition metals missed by 0.4 eV per atom on average, and a compound carries its elements' errors in proportion.", "The states at the Fermi level are averaged over about 0.1 eV.", "A label such as Ba1 counts that element's sites, in the structure's order.", "The formation energy is relative to bcc Ba, fcc Au and fcc Al.", "Our list of phases has no other structure of this formula, so none was compared."], "structure": {"cell": {"a": 10.886, "b": 8.33, "c": 12.367}, "sites": [["Ba", "4c", 0, 0.0202, 0.25], ["Ba", "8e", 0.2166, 0, 0], ["Au", "8f", 0, 0.326, 0.0737], ["Au", "8g", 0.1921, 0.6938, 0.25], ["Al", "8f", 0, 0.3638, 0.6293], ["Al", "8g", 0.1341, 0.3905, 0.25]], "relaxed_in": "r²SCAN", "before_relaxation": {"source": "a guess, made by putting other elements into another crystal's structure, and relaxing or resizing it with learned potentials", "space_group": "Cmcm", "cell": {"a": 11.103, "b": 8.262, "c": 12.141}, "sites": [["Ba", "4c", 0, 0.0023, 0.25], ["Ba", "8e", 0.2182, 0, 0], ["Au", "8f", 0, 0.3148, 0.0705], ["Au", "8g", 0.1922, 0.6776, 0.25], ["Al", "8f", 0, 0.3787, 0.6317], ["Al", "8g", 0.1326, 0.371, 0.25]]}}, "values": {"formation_energy_eV_per_atom": -0.688, "energy_above_hull_meV_per_atom": 8, "cohesive_energy_eV_per_atom": 3.79, "band_gap_eV": 0.0, "states_at_fermi_level_per_eV_per_atom": 0.43, "unenhanced_sommerfeld_coefficient_mJ_per_K2_per_mol_of_atoms": 1.02, "density_g_per_cm3": 7.75, "volume_Å3_per_atom": 25.49, "magnetic_order": "none", "formation_energy_with_spin_orbit_eV_per_atom": -0.712, "band_gap_with_spin_orbit_eV": 0.0, "states_at_fermi_level_with_spin_orbit_per_eV_per_atom": 0.43, "dimensions_of_bonding": 3, "is_polar": false, "nearest_neighbours_Å": {"Au–Al": 2.5, "Ba–Au": 3.35}, "neighbours": {"Ba1": "6 Au (2 at 3.35, 2 at 3.43 and 2 at 3.65 Å), 4 Al (2 at 3.41 and 2 at 3.53 Å) and 4 Ba at 3.89 Å", "Ba2": "8 Au at 3.53 to 4.02 Å, 6 Al (2 at 3.61, 2 at 3.66 and 2 at 4.16 Å) and 4 Ba (2 at 3.89 and 2 at 4.23 Å)", "Au1": "4 Al (1 at 2.53, 1 at 2.67 and 2 at 2.68 Å), 5 Ba (1 at 3.35, 2 at 3.53 and 2 at 3.71 Å) and 1 Au at 3.42 Å", "Au2": "4 Al (1 at 2.50, 1 at 2.60 and 2 at 2.61 Å) and 6 Ba at 3.43 to 4.02 Å", "Al1": "4 Au (1 at 2.53, 2 at 2.61 and 1 at 2.67 Å), 3 Al (2 at 2.92 and 1 at 2.98 Å) and 5 Ba (1 at 3.53, 2 at 3.66 and 2 at 4.16 Å) [1 more Al at 3.92 Å]", "Al2": "4 Au (1 at 2.50, 1 at 2.60 and 2 at 2.68 Å), 3 Al at 2.92 Å and 3 Ba (1 at 3.41 and 2 at 3.61 Å)"}, "lowest_mixture_of_other_formulas": [{"formula": "BaAuAl", "space_group": "P2_13", "share_of_atoms": 0.545, "formation_energy_eV_per_atom": -0.702, "structure_is_from": "OQMD"}, {"formula": "BaAu2Al2", "space_group": "C2/c", "share_of_atoms": 0.455, "formation_energy_eV_per_atom": -0.689, "structure_is_by_analogy": true}], "energy_above_that_mixture_meV_per_atom": 8}, "notes_on_the_results": {"notes": ["No lower state came from starting with parallel spins."]}, "run_times": {"relaxation_and_ground_state": ["The learned potential PET-MAD, first guess at the structure, which DFT may not use (22 atoms): 9 s on 4 vCPUs (AMD EPYC).", "Our DFT code, r²SCAN single point (22 atoms, 18 k-points, spin-polarised): 39 s on 4 vCPUs (Intel Xeon).", "Our DFT code, r²SCAN single point, 4 runs (22 atoms): from 8 s (75 k-points, light settings) to 87 s (75 k-points, spin-polarised, light settings) on 16 vCPUs (Intel Xeon), summing to 2.4 min.", "Our DFT code, r²SCAN relaxation (22 atoms, 96 k-points, 6 steps): 29 s on 16 vCPUs (Intel Xeon).", "Our DFT code, r²SCAN single point with band energies (22 atoms, 96 k-points, bands at 91 k-points): 49 s on 16 vCPUs (Intel Xeon).", "Our DFT code, r²SCAN single point with density of states (22 atoms, 63 k-points, 504-point k-mesh for the density of states): 34 s on 16 vCPUs (Intel Xeon).", "Our DFT code, r²SCAN+SOC single point with density of states (22 atoms, 63 k-points, 504-point k-mesh for the density of states): 97 s on 16 vCPUs (Intel Xeon).", "Together these used 97 vCPU-minutes."]}}